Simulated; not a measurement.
{"formula": "Ga3AlO6", "space_group": "R-3", "property": "core-level shift in X-ray photoemission", "of": {"line": "Ga 2p", "reference": "gallium, in space group 64"}, "method": {"name": "r²SCAN without spin–orbit coupling, with a core electron taken out of one atom in a supercell of 80 atoms, and the valence electrons relaxed (ΔSCF). Our own script subtracts the reference crystal's result", "program": "VASP 6.6.1, with our DFT code and pydefect 0.10.1 for a charged supercell's images", "known_error": "In our tests on 16 lines of oxides with a gap, 11 shifts were 0.4 to 1.5 eV above the measured ones, by 1.1 on average, and the others, which were Ti's and those of the narrow-gap Bi₂O₂Se, were up to 0.8 below them."}, "notes": ["The hole leaves the supercell charged. The screening part includes a correction of +0.61 eV for its periodic images, with the electrons' permittivity of 3.7 to 3.8 that our DFT code gives in r²SCAN.", "Counted from the valence band's top, as the known error's measurements of such crystals are too, a shift tells as much of that top as of the atom's charge. Counted from the Fermi level, as most spectra are, the line would lie higher by up to that top's real distance from the conduction band. The top is r²SCAN's, whose error differs between kinds of state, so a small shift between two crystals with unlike tops may be the functional's.", "The sites of Ga are numbered as the structure lists them, and a value without a site is the mean over its atoms.", "A positive shift is a higher binding energy than the reference's. The initial-state part is from the level's depth in the ground state, and the screening part is positive where the hole is screened less well than in the reference. Satellites, vibrations and surfaces are left out.", "The level's depth is from the crystal's own cell, and the screening part from two runs of the supercell with the same settings, with the hole and without. There the hole's atom is a species of its own, and the others may have softer PAW files.", "The reference was calculated at its measured structure.", "The remaining notes are on the crystal's structure and ground state.", "The gap in r²SCAN is typically 20 to 30% too narrow, by our tests."], "values": {"binding_energy_from_the_valence_band_top_eV": 1115.23, "binding_energy_shift_eV": -1.17, "initial_state_part_eV": -3.41, "screening_part_eV": 2.23, "binding_energy_from_the_valence_band_top_by_site_eV": {"Ga1": 1115.13, "Ga2": 1115.27, "Ga3": 1115.29}, "binding_energy_shift_by_site_eV": {"Ga1": -1.27, "Ga2": -1.13, "Ga3": -1.12}, "initial_state_part_by_site_eV": {"Ga1": -3.5, "Ga2": -3.37, "Ga3": -3.35}, "screening_part_by_site_eV": {"Ga1": 2.23, "Ga2": 2.24, "Ga3": 2.24}, "counted_from": "the valence band's top", "reference_counted_from": "the Fermi level"}, "structure": {"cell": {"a": 4.929, "c": 26.675}, "sites": [["Ga", "6c", 0, 0, 0.0737], ["Ga", "6c", 0, 0, 0.1784], ["Ga", "6c", 0, 0, 0.3213], ["Al", "6c", 0, 0, 0.4258], ["O", "18f", 0.001, 0.2994, 0.3759], ["O", "18f", 0.0109, 0.6955, 0.1246]], "relaxed_in": "r²SCAN", "starting_structure": "an ordered model of a disordered alloy, made by putting other elements into a structure from the Materials Project or the Crystallography Open Database and relaxing it with the learned potential PET-OMat"}, "ground_state": {"method": "r²SCAN", "program": "our DFT code", "energy_above_hull_meV_per_atom": 21, "magnetic_order": "none"}, "run_times": {"this_property": ["Our DFT code, r²SCAN DFPT permittivity and Born charges with their ground state (20 atoms, 50 k-points, further k-points of its own for the field's response): 14 s on 16 vCPUs (AMD EPYC).", "pydefect, image-charge correction: 1 s on 4 vCPUs (Intel Xeon).", "Its runs, timed or not, include those on its reference."]}}